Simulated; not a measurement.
{"formula": "PbTe", "space_group": "I4/mmm", "property": "electric field gradients and quadrupole couplings", "method": {"name": "r²SCAN+rVV10", "program": "dft", "known_error": "In our tests on 74 crystals, 83 quadrupole couplings of various elements lay typically 10% from the measured ones, and within 25% four times in five, though small ones can be far off."}, "notes": ["The gradients are for atoms at rest. Vzz is the tensor's principal value of largest size.", "Spin–orbit coupling is left out, which can move the gradients at and beside Pb and Te. In our tests it moved some heavy elements' by next to nothing, and Bi's in Bi₂Se₃ by over half.", "We haven't compared a gradient at Pb with measurement, so the known error doesn't cover it.", "The remaining notes are on the crystal's structure and ground state.", "Without spin–orbit coupling, the gap in r²SCAN+rVV10 of a compound of Pb, Bi or Po can be far wider than the real one, as it is in PbTe and Bi₂Te₃.", "With spin–orbit coupling a gap in r²SCAN+rVV10 is usually too narrow, so it needn't be nearer the real one than the gap without."], "structure": {"cell": {"a": 4.616, "c": 13.652}, "sites": [["Pb", "4e", 0, 0, 0.1415], ["Te", "4e", 0, 0, 0.3598]], "relaxed_in": "r²SCAN+rVV10", "starting_structure": "a calculated one from the Alexandria database"}, "values": {"sites": {"Pb": {"Vzz_1e21_V_per_m2": -23.9, "asymmetry": 0.0, "Vzz_axis": "along c (towards a neighbouring Te)"}, "Te": {"Vzz_1e21_V_per_m2": 3.52, "asymmetry": 0.0}}}, "ground_state": {"method": "r²SCAN+rVV10", "program": "dft", "energy_above_hull_meV_per_atom": 105, "magnetic_order": "none"}, "notes_on_the_results": {"notes": ["By Löwdin's projections, Pb's p orbital along the axis of Vzz holds 0.66 electrons, and the two across it 0.59 each on average. These counts move charge from anions to cations, so they compare only between sites with like neighbours, and to about 0.03 electron. In our tests an imbalance of under 0.2 electron followed the gradient poorly.", "The remaining notes are on the crystal's structure and ground state.", "The crystal lies 105 meV per atom above another structure of this formula, a measured one (COD 9011358) in space group Fm-3m.", "Spin–orbit coupling takes the ground state's density of states at the Fermi level from 0.00 to 0.05 per eV per atom."]}, "run_times": {"this_property": ["r²SCAN+rVV10 single point with electric field gradients (4 atoms, 256 k-points): 8 s on 4 vCPUs (AMD EPYC).", "r²SCAN+rVV10 single point (4 atoms, 256 k-points): 9 s on 4 vCPUs (AMD EPYC).", "Together these used 68 vCPU-seconds."]}}